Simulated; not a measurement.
{"material": "amorphous Si₉₁Ti₉ oxynitride with 37% N", "family": "silicate, aluminate and oxynitride glasses", "design": {"Al": 0, "Mg": 0, "Sr": 0, "La": 0, "Y": 0, "Sc": 0, "Ta": 0, "Ti": 9, "nitrogen": 37}, "nominal_atomic_percent": {"Si": 33.86, "Ti": 3.35, "O": 39.56, "N": 23.23}, "method": "A learned potential (a NEP fitted to r²SCAN) cooled 16 melts of about 401 atoms from 4185 K at 7 K/ps in LAMMPS. Anions were kept from pairing in the melts, and any percentage of N in the name is of the anions. The densities and neighbours are the potential's, at 300 K, over the 16 that stayed amorphous. The mean coordination counts the anions around a cation, which lie within 2.1 Å of Si and 2.55 Å of Ti, or 0.1 Å more for nitrogen. The neighbours are counted in the same way. The rest are means over small cells, which the potential quenched faster. r²SCAN in the DFT code relaxed the atoms without spin, in a cell whose volume the potential had set, and HSE06 was run on the result. A gap lies between a cell's highest filled and lowest empty levels at Γ, so tail and defect states count. The formation energy is from the elements' crystals and O₂ and N₂ molecules, with no correction. The quench is many orders of magnitude faster than any real melt's, and the glass has no hydrogen or pores, so a deposited film may be denser or lighter. This composition may crystallise, unmix or lose nitrogen when it is really melted.", "check_against_measurements": {"summary": "This method's density was compared with 56 measurements on bulk silicate, aluminate and oxynitride glasses, of which 23 were new after the potential's last refit. It was 4% low on average and 11% low at worst, in the only glass with Ta, and a change between two glasses was off by 3.7% (root mean square). Only one glass had Ti, and every one with nitrogen also had Mg, Sr, Sc, Y or La. The number density is the same quantity over the known mean mass, so it has the same errors. No deposited film was compared, and nor was any gap, formation energy or coordination number.", "properties": {"density": {"bar": "met", "least_change_taken_as_resolved": "8%"}, "number density": {"bar": "met", "least_change_taken_as_resolved": "8%"}}}, "density_g_per_cm3": {"mean": 2.654, "standard_error": 0.014}, "atoms_per_nm3": {"mean": 77.238, "standard_error": 0.398}, "mean_coordination": {"mean": 4.045, "standard_error": 0.006}, "formation_energy_ev_per_atom": {"mean": -2.129, "standard_error": 0.015}, "r2scan_gap_ev": {"mean": 2.349, "standard_error": 0.159}, "hse06_gap_ev": {"mean": 3.468, "standard_error": 0.169}, "each_glass_density_g_per_cm3": [2.604, 2.672, 2.634, 2.692, 2.688, 2.614, 2.634, 2.568, 2.687, 2.759, 2.669, 2.668, 2.54, 2.682, 2.705, 2.654], "neighbours": {"Si": {"O": {"number": 2.172, "distance_angstrom": 1.635}, "N": {"number": 1.827, "distance_angstrom": 1.739}}, "Ti": {"O": {"number": 2.214, "distance_angstrom": 1.917}, "N": {"number": 2.293, "distance_angstrom": 2.007}}}, "small_cells": {"asked": 6, "relaxed": 6, "with_hse06": 6, "whose_relaxation_ended_early": 0, "with_crystalline_order": 0}, "run_times": ["a learned potential's quench at 7 K/ps in LAMMPS, 4 melts to a run, 4 runs (398 to 403 atoms): 5,913 to 6,100 s each on 4 vCPUs (AMD EPYC).", "a learned potential's quench of 6 small cells in LAMMPS (78 atoms): 230 s on 4 vCPUs (AMD EPYC).", "r²SCAN relaxation, 6 runs (78 to 83 atoms): 22 to 74 s each on 16 vCPUs (AMD EPYC, Intel Xeon).", "r²SCAN single point, 6 runs (78 to 83 atoms): 6 to 10 s each on 16 vCPUs (AMD EPYC, Intel Xeon).", "HSE06 single point, 6 runs (78 to 83 atoms): 14 to 46 s each on 16 vCPUs (AMD EPYC, Intel Xeon)."]}